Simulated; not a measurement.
{"film": "amorphous In–Ga–Sn–Zn oxide (In:Ga:Sn:Zn = 2:1:1:2)", "defect": "one added H", "series": "Added H atoms in amorphous In–Ga–Sn–Zn oxide (In:Ga:Sn:Zn = 2:1:1:2), from site to site", "method": "Plane-wave PAW DFT in our DFT code, at the one k-point (¼, ¼, ¼) and at the film's own fixed lattice. r²SCAN found the structures, with the middle of a smooth cutoff at 330 eV in the searches and then at 540 eV. HSE06, DD-PBE0 and HISS are single points at those structures, at 510 eV. DD-PBE0 has 1/ε∞ = 0.259 of exact exchange, by the film's calculated ε∞, and HISS is a double range-separated hybrid. An even number of electrons was relaxed without spin, and then tested for a lower magnetic state in r²SCAN, but in the hybrids only at saddles with a narrow gap. \"HSE06, relaxed\" is no single point, but has each structure converged again in HSE06. At each charge DFT relaxed starting structures about the site, and for a full shell that stayed there a learned potential proposed more. The lowest form at the site was taken, which needn't be the lowest in the cell. Where hops were searched, it then settled, step by step, into any lower minimum that it reaches with its electrons kept, either over less than 0.2 eV or, if that minimum is no hop away, by a way no higher than its lowest hop. Values are for the settled form unless they say otherwise. H was searched throughout one sphere, of radius 3.5 Å about an O, so its forms lie at different places. At +1 it's a hydroxyl. At −1 it was searched as H⁻ on metal, and separately as a hydroxyl beside two electrons that metals trap within 4.2 Å of the H, and a level takes the lower of those in each method unless it says otherwise. That second search mostly began by drawing two metals together as the O between them made way, or by making room for a lone pair on any Sn, Sb or Ge. It had no learned potential, hops or settling, so how fast its form arises is unknown, and charge 0 wasn't started from it. A formation energy has the Fermi level at the conduction edge, counts O from ½O₂ and H from ½H₂ at rest, and has Kumagai and Oba's correction for a charge's images. A level (q/q′) is the Fermi level at which those charges tie. Levels are counted from the same method's conduction edge in the perfect cell, with its atoms at rest, so a negative one is in the gap and a positive one in the band. That edge is at Γ, from a 2×2×2 mesh. Electrons that spread over more than a quarter of the atoms are the band's, and give no value. Atoms' shares and charges, lengths and harmonic wavenumbers are r²SCAN's. A free energy adds the ideal gas and three modes for each atom that comes or goes, and no other change in the film's vibrations or edges. To see whether the glass itself had relaxed, each full shell's form was undone, with any missing O put back in the best of up to 25 holes. A form one hop away wasn't, and may include such a gain. It's the end of one of the lowest few hops, and others may end lower. A metal counts as bonded to O and to H within 2.65 and 2.45 Å for In, 2.35 and 2.2 Å for Ga, 2.6 and 2.35 Å for Sn and 2.5 and 2.25 Å for Zn. A bond to O is broken or made if it passes that by 0.15 Å on both sides. Coordinates are in Å from the O, the vacant site, the H or the middle of two H.", "film's_making": "The film is modelled by 6 cubic and periodic cells of 145 atoms, with no surface and no hydrogen of their own. They're fully oxidised (In at +3, Ga at +3, Sn at +4, Zn at +2), so no cation dopes them, and they have no carriers. A learned potential cooled each from a melt, at 30 K/ps from 1,900 to 700 K, at no pressure. Its cations began mixed at random, and cells so small can't show whether they would separate. 1 more of this film's cells was dropped for beginning to crystallise. r²SCAN relaxed the cells to zero pressure, though a cube keeps a shear stress, mostly of 1 to 2 GPa, and aged them: it put a vacancy (neutral, and +2) or a proton at each O, or a hydride beside each metal atom, relaxed, undid that and relaxed again, and kept forms that were over 0.04 eV lower with no O–O or metal–metal bond. A wider search can still find lower ones. A sputtered or ALD film isn't made so, and its structure may differ.", "known_errors": "A random sample of defects was repeated, across some tens of amorphous oxides of In or Sn with various other cations. At the same structures, 34 r²SCAN levels differed in VASP by 0.03 eV, and 70 formation energies by 0.05 (root mean squares; 2 and 4% of the gap). From each method's conduction edge, 136 levels lay on average 0.53 eV higher in r²SCAN than in the RPA with G₀W₀'s edge, and 0.38 higher in HSE06 (20 and 14% of G₀W₀'s gap). DD-PBE0's and HISS's differed from the RPA's by 2 and 4% of it (root mean squares), though their gaps are 19 and 23% wider. None of those was a one-electron level, or that of a hydroxyl's own search. At 16 sites in ten oxides with other cations than In, Ga and Zn, about 50% more starts were added to r²SCAN's search for a hydroxyl at −1. Fourteen kept their energy within 0.05 eV. One came out 0.09 eV higher, and one 0.74 lower, which lowers its level by about a third of r²SCAN's gap. The following tests are of the same methods in amorphous In–Ga–Zn oxides. At 34 sites r²SCAN's search was repeated with twice the effort and another seed. Of their 60 forms, 49 kept their energy within 0.05 eV. Seven came out lower, by up to 0.4 eV (about 30% of r²SCAN's gap), and four higher, by up to 0.75. Forms in five compositions were relaxed again in cells eight times as large, in r²SCAN at the lower cutoff and with no new search. Some bare vacancies then gave their electrons to the band, and fell by 0.4 to 1.5 eV (30% of r²SCAN's gap or more), so the small cell can hold forms that a film wouldn't. They were all three neutral ones whose filled level lay within 0.3 eV of the conduction edge, three of 13 from there to 0.7, and seven of nine at +1 within 0.6, but none of 13 deeper forms. With electrons kept at the defect, 39 levels moved by 0.05 eV (root mean square; 4% of that gap), and 81 formation energies by 0.06, but 20 others, in which more than five atoms move over 0.5 Å, by 0.18 (15%). Those tests were made before the hydroxyl was searched at −1. With about twice the starts its energy stayed within 0.05 eV at 17 of 24 sites, fell at six, by up to 0.3 eV (about 25% of r²SCAN's gap), and rose at one, by 0.4. A site then also starts from the whole cell's other minima, which lowered about one in eight, by a median of 0.3 eV and up to 1.2. Others may be missed by as much. In cells eight times as large, 20 forms with two electrons trapped beside one H were relaxed again too. Five of the nine whose filled level lay over r²SCAN's conduction edge or within 0.3 eV of it gave them to the band, but none of 11 deeper ones. With their electrons kept, their levels moved by 0.05 eV (root mean square; 3% of r²SCAN's gap). With the hydroxyl, 13 r²SCAN levels differed in VASP by 0.02 eV (2% of the gap), and 11 lay on average 0.57 eV over the RPA's, HSE06's 0.36 over, DD-PBE0's 0.04 under and HISS's 0.06 over (19, 12, 1 and 2% of G₀W₀'s gap). The correction for images puts its whole charge at the H, which by a model of two point charges lowers its level by about 0.02 eV.", "lab_check": "Nothing that this method gives for defects in this film has been checked against measurements. Against six measured amorphous oxides with Sn or Mg, HSE06's gaps were on average 31% too narrow, and HISS's and DD-PBE0's 12 and 15% off (root mean squares). What follows is of the same method in oxides of In, Ga and Zn alone. We found no measured thermodynamic level or formation energy of this defect in an amorphous film, so those and their trends with composition are unchecked. r²SCAN and HSE06 make H a shallow donor in crystalline ZnO, In₂O₃ and β-Ga₂O₃, as H or muonium is observed to be, while DD-PBE0 and HISS put its (+1/−1) level 0.3 eV under β-Ga₂O₃'s conduction edge. In dense amorphous InGaZnO₄ each method makes the lowest H⁺ stabler than the lowest H⁻ up to the conduction edge, in all eight cells, and in HSE06 no neutral atom was stable at any of 58 sites, as measured carriers and muons imply. A hydroxyl beside two trapped electrons, which was searched after that check, is stabler than the cell's lowest H⁺ at the edge in one of them in DD-PBE0 and HISS, and in none in r²SCAN or HSE06. With no bar set, H⁻'s filled level there (at the 50 or so sites where it stood out from the valence band) was on average 27% shallower in HSE06 than a measured state that grows with H but may be OH's, and 3 to 6% deeper in HISS and DD-PBE0. Five of hydrogen's harmonic wavenumbers in crystalline ZnO and In₂O₃ were 5.3% from measured ones in r²SCAN (root mean square, with the stretches' anharmonicity taken out), which just misses our bar of 5%. HSE06's gap of amorphous InGaZnO₄ is 21% under measured ones, and DD-PBE0's and HISS's are 8 to 9% over.", "cell": {"atoms": "In20 Ga10 Sn10 Zn20 O85", "side_Å": 12.12, "film's_density_g/cm³": 6.36}, "site": "cell 5, site 68, an O that was chosen at random, apart from its cell's others", "cell's_gap_eV": {"r²SCAN": 1.31, "HSE06": 2.38, "DD-PBE0": 3.16, "HISS": 3.33, "HSE06, relaxed": 2.43}, "calculated_static_permittivity_in_the_correction": 14.9, "charges": [{"charge": "+1", "starting_structures": "61, of which 16 went to another place or bonding", "hydrogen_is": "a hydroxyl", "hydrogen": [{"nearest_O_Å": 0.974, "next_O_Å": 2.3, "between_those_O_Å": 3.18, "nearest_O's_metals": "Zn at 2.00 Å (4 O), Sn at 2.24 Å (6 O), In at 2.44 Å (6 O)", "Bader_charge_e": 0.59}], "from_the_chosen_site_Å": 3.17, "film's_change": {"furthest_move": "In by 1.21 Å", "move_over_0.5_Å": "1 In and 1 Zn", "bonds_broken": "1 In–O, 1 Sn–O and 1 Zn–O", "bonds_made": "1 In–O and 1 Zn–O"}, "atoms_within_3.5_Å_xyz": "H 0.00 0.00 0.00; O -0.80 -0.10 0.54; O 1.31 -0.68 -1.76; Zn -1.99 -1.17 -0.66; Sn -0.18 -1.31 2.33; O 1.81 -1.23 1.62; Zn 2.91 -0.49 -0.14; In 0.47 2.91 -0.72; O 2.31 1.97 -0.14; In -2.55 1.59 0.71; O 0.39 0.44 3.09; O -0.19 -2.93 1.15; O -1.58 2.59 -0.88; O -1.18 -2.27 -2.01; O -3.30 0.34 -0.85; Sn 0.58 0.24 -3.37; O 0.18 3.15 1.35", "H's_wavenumbers_cm⁻¹": [3597, 884, 769], "formation_energy_eV": {"r²SCAN": -0.83, "HSE06": -0.74, "DD-PBE0": -0.41, "HISS": -0.47, "HSE06, relaxed": -0.69}, "of_which_the_images'_correction_in_r²SCAN_eV": 0.08}, {"charge": "0", "searched_without": "any start from the hydroxyl beside trapped electrons, which with one electron may be a form too, and the lowest", "starting_structures": "2, of which 2 gave electrons to the conduction band", "no_form": "r²SCAN found none here, and the hybrids weren't tried."}, {"charge": "−1", "searched_as": "H⁻ on metal", "starting_structures": "45, of which 9 went to another place or bonding and 18 gave electrons to the conduction band", "hydrogen_is": "H on metal", "hydrogen": [{"nearest_O_Å": 2.326, "its_metals": "Sn at 1.76 Å (5 O), Zn at 1.92 Å (4 O)", "Bader_charge_e": -0.44}], "from_the_chosen_site_Å": 2.84, "film's_change": {"furthest_move": "O by 1.34 Å", "move_over_0.5_Å": "2 O, 1 Zn and 1 In", "bonds_broken": "1 In–O, 2 Sn–O and 1 Zn–O", "bonds_made": "2 In–O and 1 Zn–O"}, "atoms_within_3.5_Å_xyz": "H 0.00 0.00 0.00; Sn -0.15 1.07 -1.39; Zn 0.99 -0.16 1.64; O 1.96 -1.21 0.32; O -0.55 0.84 2.32; O -2.19 1.16 -0.76; O 0.34 2.66 -0.24; O -0.14 -0.51 -2.68; O -0.45 -2.34 1.42; O 1.92 1.10 -1.85; In -2.46 1.14 1.46; O 2.25 1.55 1.53; O -2.25 -1.98 -1.25; In 2.04 -1.10 -2.42; In 1.21 -3.14 0.42; In 0.45 2.78 1.89; Ga -0.80 -2.32 -2.38; O 0.92 -2.83 -1.72", "H's_wavenumbers_cm⁻¹": [1788, 822, 774], "highest_filled_Kohn–Sham_level_with_over_8%_on_H,_where_near_or_over_the_valence_edge_eV": {"r²SCAN": -1.08, "HSE06": -1.97, "DD-PBE0": -2.74, "HISS": -2.81, "HSE06, relaxed": -2.0}, "formation_energy_eV": {"r²SCAN": 1.43, "HSE06": 1.31, "DD-PBE0": 0.96, "HISS": 0.96, "HSE06, relaxed": 1.23}, "of_which_the_images'_correction_in_r²SCAN_eV": 0.08, "to_add_for_a_free_energy_eV": {"for its H, against 0.05 bar of H₂": {"100 °C": 0.33}}}, {"charge": "−1", "searched_as": "a hydroxyl beside two trapped electrons", "starting_structures": "112, of which 70 gave electrons to the conduction band, 10 went to another place or bonding and 4 trapped their charge elsewhere in the film", "hydrogen_is": "a hydroxyl", "hydrogen": [{"nearest_O_Å": 0.978, "next_O_Å": 1.85, "between_those_O_Å": 2.8, "nearest_O's_metals": "Sn at 2.06 Å (6 O), In at 2.40 Å (5 O)", "Bader_charge_e": 0.6}], "trapped_electrons": {"of_the_highest_filled_level": "Sn with 4 O has 18% (and gains 0.83 e), In with 5 O has 9% (and gains 0.25 e)", "closest_of_those_metals": "Sn–In at 2.78 Å, against 3.27 in the perfect film"}, "from_the_chosen_site_Å": 3.11, "film's_change": {"furthest_move": "O by 1.86 Å", "move_over_0.5_Å": "5 O, 3 Zn and 3 In", "bonds_broken": "5 In–O, 1 Ga–O, 3 Sn–O and 4 Zn–O", "bonds_made": "3 In–O, 1 Ga–O, 1 Sn–O and 3 Zn–O"}, "atoms_within_3.5_Å_xyz": "H 0.00 0.00 0.00; O 0.39 -0.25 -0.86; O -0.61 0.94 1.47; O -0.75 -2.31 0.54; Sn -0.07 1.17 -2.28; Zn 1.84 -0.04 2.03; In 1.04 -2.52 -0.43; In -2.49 1.16 0.59; O -2.10 1.19 -1.60; O 2.31 1.60 0.80; O 0.39 2.70 -1.05; In 0.49 2.79 1.06; O 1.30 -1.99 2.03; Ga -0.50 -2.34 2.46", "H's_wavenumbers_cm⁻¹": [3449, 1113, 646], "trapped_electrons'_Kohn–Sham_level_eV": {"r²SCAN": -0.74, "HSE06": -1.47, "DD-PBE0": -2.21, "HISS": -2.16, "HSE06, relaxed": -1.58}, "formation_energy_eV": {"r²SCAN": 0.09, "HSE06": -0.21, "DD-PBE0": -0.56, "HISS": -0.67, "HSE06, relaxed": -0.26}, "of_which_the_images'_correction_in_r²SCAN_eV": 0.05, "relaxed_at_+1,_in_r²SCAN_at_the_lower_cutoff": {"over_the_form_given_at_+1_eV": 0.47, "film's_furthest_atom_from_its_first_place_Å": 1.26}}], "level_(+1/−1)_from_the_conduction_edge_eV": {"r²SCAN": 0.46, "HSE06": 0.26, "DD-PBE0": -0.07, "HISS": -0.1, "HSE06, relaxed": 0.21}, "that_level_with_each_form_at_−1_eV": {"searched as H⁻ on metal": {"r²SCAN": 1.13, "HSE06": 1.02, "DD-PBE0": 0.69, "HISS": 0.71, "HSE06, relaxed": 0.96}, "searched as a hydroxyl beside two trapped electrons": {"r²SCAN": 0.46, "HSE06": 0.26, "DD-PBE0": -0.07, "HISS": -0.1, "HSE06, relaxed": 0.21}}, "stable_charge_at_the_conduction_edge,_before_any_hop": {"r²SCAN": "+1", "HSE06": "+1", "DD-PBE0": "−1", "HISS": "−1", "HSE06, relaxed": "+1"}, "those_methods_agree_on_it": false, "repeats": [{"method": "Exact exchange with RPA correlation in our DFT code, on r²SCAN's orbitals, with a screening cutoff of 200 eV and at the same k-point and structures. The program warns of so coarse a mesh, but in one InGaZnO₄ cell a 2×2×2 one moved a level and two barriers by under 0.01 eV (about 1% of a barrier). The gap and the edge are G₀W₀'s, on r²SCAN, with a 2×2×2 mesh and a screening cutoff of 100 eV, and the images' correction is r²SCAN's.", "cell's_gap_eV": 2.71, "level_(+1/−1)_with_the_first_form_at_−1,_from_the_conduction_edge_eV": 0.6}], "notes": ["At charge +1, the film doesn't go back once the defect is undone, but in r²SCAN stays 0.08 eV over where it began.", "In the first form at −1, the film doesn't go back once the defect is undone, but in r²SCAN stays 0.07 eV over where it began."], "note_on_the_runs": "A run of rough relaxations has up to four, with the time of all and the steps of the longest.", "run_times": ["rough r²SCAN relaxations of a search, in our DFT code, 64 runs (145 to 146 atoms): 60 to 2,317 s each on 4 vCPUs (AMD EPYC, Intel Xeon).", "relaxations with a learned potential, and not DFT, 2 runs (146 atoms): 6 to 8 s each on one shared H100.", "r²SCAN relaxation and single point, in our DFT code, 7 runs (145 to 146 atoms): 130 to 325 s each on 8 vCPUs (AMD EPYC, Intel Xeon).", "single points with the search for lower states, in our DFT code, with no result as it stopped with an error: 3 s on one H100.", "single points in HSE06, DD-PBE0, HISS, with the search for lower states, in our DFT code (146 atoms): 788 s on 16 vCPUs (Intel Xeon 6975P-C).", "HSE06 relaxation and single point, in our DFT code, 4 runs (145 to 146 atoms): 22 to 24 s each on one H100.", "r²SCAN force constants by finite differences, in our DFT code, 3 runs (146 atoms): 294 to 1,253 s each on 8 vCPUs (Intel Xeon).", "single points in HSE06, DD-PBE0, HISS, with the search for lower states, in our DFT code, 3 runs (145 to 146 atoms): 38 to 49 s each on one H100.", "the molecule H₂ in each method, in our DFT code (2 atoms): 61 s on one H200.", "single point with r²SCAN, then GW, in our DFT code (145 atoms): 34 s on one H100.", "single point with r²SCAN, then the RPA, in our DFT code, 2 runs (146 atoms): 64 to 72 s each on one H100.", "single points in r²SCAN, HSE06, DD-PBE0, HISS, with the search for lower states, in our DFT code (145 atoms): 97 s on one H100.", "single points in HSE06, with the search for lower states, in our DFT code (145 atoms): 36 s on one H100."]}